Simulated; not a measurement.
{"reaction": "V(NHMe)4 → V(NHMe)3 + NHMe", "what": "Loss of NHMe from tetrakis(methylamido)vanadium as a radical, in the gas", "ligands": {"NHMe": "methylamido"}, "about": "Each species is calculated as one uncharged molecule in vacuum, in its lowest form found, whatever its form in a real solid, liquid or vapour. Molecules are chosen to fill series, and some have never been made.", "series": ["Loss of NHMe from M(NHMe)4 as a radical, in the gas", "Loss of X from VX4 as a radical, in the gas"], "method": {"program": "The DFT code, in Gaussian basis sets, with all electrons and scalar relativity (X2C).", "structures": "Shapes, conformers and spins were searched with the learned potential OrbMol-v2. The lowest few of each spin were then relaxed in PBE0-D3(BJ), which also gave the harmonic vibrations. That used x2c-TZVPPall on C and H, and the energies' basis on other atoms.", "energies": "Single points on those structures, each with a search for lower electronic states, in x2c-TZVPPall (quadruple zeta from K on) with added diffuse functions, and with no counterpoise correction. Open shells are unrestricted, and so is a singlet where that lowers it. Each species has the spin that is lowest in ωB97M-V, which is the main method. ωB97M(2) is a double hybrid. Its second-order term can fail badly for a partly filled d shell, above all in the first row.", "CCSD(T)": "On restricted Hartree–Fock orbitals, in x2c-TZVPPall, plus MP2's change on going to x2c-QZVPPall with added diffuse functions. Hf to Hg instead have cc-pwCVTZ-PP and cc-pwCVQZ-PP, with core potentials. The valence is correlated, with any shells just under it, and the rest is frozen. It isn't extrapolated to a complete basis.", "thermal_terms": "An ideal gas at 1 bar, of rigid rotors with PBE0-D3(BJ)'s unscaled harmonic vibrations. The entropy of modes under about 100 cm⁻¹ is damped by Grimme's formula. Only one conformer counts, so entropies and free energies of floppy molecules are rough. All the methods share these terms, and the spin–orbit shift.", "charges_and_bond_orders": "Intrinsic charges and spin populations come from the DFT code's own form of intrinsic atomic orbitals, and bond orders are Wiberg–Mayer indices in similar orbitals.", "spin_orbit_coupling": "Only degenerate radicals' first-order lowering is counted, from their PBE0 orbitals, or for a free atom from the DFT code's built-in PBE atom."}, "check_against_measurements": "This reaction counts as unchecked, as the check had too few cases like it. On 30 measured transition metals' bond enthalpies (nearly all to F, Cl or methyl, and none of them to Zr or Hf), ωB97M-V is off by a mean of 18 kJ/mol (4.8%), and passes the marks that were set beforehand.", "check_of_the_search": "Of 139 random reactions that were searched again, with 2.5 times the effort and other random starts, 0 of 263 species and 2 of 32 saddles came out over 4 kJ/mol lower. The largest fall in a barrier was 41 kJ/mol (13%). The reaction enthalpies moved by a mean of 0.1 kJ/mol (0.04%). That leaves out 1 whose repeat hadn't ended.", "doubts": ["Some of these results are doubtful; see the notes after them."], "products_less_reactants": {"enthalpy_at_298_K_kJ_per_mol": {"ωB97M-V": 297.0, "PBE0-D3(BJ)": 298.4, "r²SCAN-D4": 315.4, "ωB97M(2)": 328.9, "CCSD(T)": 328.4}, "agreement": "The 5 values agree on its sign. They span 32 kJ/mol, or 11% of ωB97M-V's.", "its_parts_kJ_per_mol": {"ωB97M-V electronic energy": 309.8, "spin–orbit shift": 0.0, "PBE0-D3(BJ) zero-point energy": -16.1, "heating to 298 K": 3.3}, "PBE0-D3(BJ)_entropy_at_298_K_J_per_mol_K": 203, "ωB97M-V_Gibbs_energy_at_1_bar_kJ_per_mol": {"298 K": 236, "500 K": 195, "700 K": 155}, "D3(BJ)_dispersion's_part_of_PBE0's_value_kJ_per_mol": 14.5}, "the_broken_bond_in_PBE0-D3(BJ)": {"ligand": "NHMe", "distances_Å": {"V–N": 1.85}, "bond_order": 0.98, "relaxed_force_constant_N_per_m": 329, "ligand's_intrinsic_charge_e": -0.33, "ligand's_Bader_charge_e": -0.49, "electronic_energy_to_part_the_unrelaxed_fragments_kJ_per_mol": 332, "their_relaxation_afterwards_kJ_per_mol": {"the rest": -18, "the ligand": -3}}, "ceilings_on_the_rate": {"method": "A rough ceiling, as no path was searched: the equilibrium constant, times the rate at which the two products would rejoin if every collision of hard spheres 5 Å across did so, and at most kT/h. A barrier to rejoining, a change of spin or the need to line up makes the real rate lower, perhaps by powers of ten. It's the forward rate alone, in the high-pressure limit, so a small molecule at a reactor's pressure can be far slower, and a surface far faster. The rates aren't checked against measurements, and an error of 10 kJ/mol changes one 8-fold at 300 °C. The methods share their entropies, whose error can be tenfold too, and isn't in the spread.", "200 °C": {"log10_of_the_rate_per_s": {"ωB97M-V": -12.3, "PBE0-D3(BJ)": -12.4, "r²SCAN-D4": -14.3, "ωB97M(2)": -15.8, "CCSD(T)": -15.8}, "spread_across_methods_in_powers_of_ten": 3.5, "in_ωB97M-V": {"set_by": "the products' parting", "ΔH_kJ_per_mol": 296, "log10_of_the_prefactor_of_exp(−ΔH/RT)_per_s": 20.4}}, "300 °C": {"log10_of_the_rate_per_s": {"ωB97M-V": -6.6, "PBE0-D3(BJ)": -6.8, "r²SCAN-D4": -8.3, "ωB97M(2)": -9.5, "CCSD(T)": -9.5}, "spread_across_methods_in_powers_of_ten": 2.9, "in_ωB97M-V": {"set_by": "the products' parting", "ΔH_kJ_per_mol": 295, "log10_of_the_prefactor_of_exp(−ΔH/RT)_per_s": 20.2}}, "400 °C": {"log10_of_the_rate_per_s": {"ωB97M-V": -2.7, "PBE0-D3(BJ)": -2.8, "r²SCAN-D4": -4.1, "ωB97M(2)": -5.1, "CCSD(T)": -5.1}, "spread_across_methods_in_powers_of_ten": 2.5, "in_ωB97M-V": {"set_by": "the products' parting", "ΔH_kJ_per_mol": 294, "log10_of_the_prefactor_of_exp(−ΔH/RT)_per_s": 20.1}}}, "species": [{"species": "V(NHMe)4", "name": "tetrakis(methylamido)vanadium", "formula": "C4H16N4V", "spin": "doublet", "⟨S²⟩_in_ωB97M-V": 0.764, "starts_relaxed": {"by the learned potential": 32, "by DFT, until clearly higher": 3}, "in_PBE0-D3(BJ)": {"bonds_to_the_centre": [{"ligand": "NHMe", "count": 4, "distances_Å": {"V–N": 1.85}, "bond_order": 0.98, "relaxed_force_constant_N_per_m": 329, "ligand's_intrinsic_charge_e": -0.33}], "angles_degrees": {"N–V–N": [106, 107, 115]}, "centre's_charge_e": {"intrinsic": 1.33, "Bader": 1.98}, "centre's_intrinsic_spin_population": 1.15, "dipole_moment_D": 0.0, "highest_filled_level_eV": -5.99, "orbital_gap_eV": 5.3, "zero_point_energy_kJ_per_mol": 566.0, "entropy_at_298_K_J_per_mol_K": 500, "strongest_harmonic_infrared_bands_[cm⁻¹,km/mol]": [[523, 146], [614, 152], [668, 168], [1131, 349], [2994, 451]], "atoms_Å": "V 0.000 0.000 0.000; C -1.770 1.159 -2.074; N -1.247 1.157 -0.728; H -2.750 0.671 -2.152; H -1.086 0.622 -2.734; H -1.875 2.177 -2.468; H -1.844 1.671 -0.092; C 1.304 0.162 2.658; N 0.561 0.777 1.583; H 0.936 0.481 3.640; H 2.377 0.386 2.618; H 1.195 -0.923 2.604; H 0.616 1.788 1.618; C 1.931 0.749 -2.120; N 1.322 -0.248 -1.270; H 1.276 1.620 -2.192; H 2.090 0.374 -3.138; H 2.900 1.099 -1.741; H 1.893 -1.081 -1.200; C -1.462 -2.068 1.538; N -0.636 -1.687 0.417; H -1.148 -3.028 1.966; H -1.380 -1.317 2.327; H -2.524 -2.153 1.277; H -0.665 -2.378 -0.323"}}, {"species": "V(NHMe)3", "name": "tris(methylamido)vanadium", "formula": "C3H12N3V", "spin": "triplet", "⟨S²⟩_in_ωB97M-V": 2.022, "spins_tried": ["singlet", "triplet"], "electronic_energies_of_other_low_spins_over_this_one_kJ_per_mol": {"broken-symmetry singlet (a mixture of spins, with ⟨S²⟩ = 0.97 in ωB97M-V)": {"ωB97M-V": 41.6, "PBE0-D3(BJ)": 41.5, "r²SCAN-D4": 39.3, "ωB97M(2)": 41.7}}, "starts_relaxed": {"by the learned potential": 66, "by DFT, until clearly higher": 5}, "in_PBE0-D3(BJ)": {"bonds_to_the_centre": [{"ligand": "NHMe", "count": 2, "distances_Å": {"V–N": 1.869}, "bond_order": 0.92, "relaxed_force_constant_N_per_m": 311, "ligand's_intrinsic_charge_e": -0.4}, {"ligand": "NHMe", "count": 1, "distances_Å": {"V–N": 1.859}, "bond_order": 1.03, "relaxed_force_constant_N_per_m": 326, "ligand's_intrinsic_charge_e": -0.35}], "angles_degrees": {"N–V–N": [114, 116, 121]}, "centre's_charge_e": {"intrinsic": 1.15, "Bader": 1.64}, "centre's_intrinsic_spin_population": 2.2, "dipole_moment_D": 0.61, "highest_filled_level_eV": -5.56, "orbital_gap_eV": 4.59, "zero_point_energy_kJ_per_mol": 421.4, "entropy_at_298_K_J_per_mol_K": 458, "strongest_harmonic_infrared_bands_[cm⁻¹,km/mol]": [[558, 127], [615, 135], [644, 157], [1130, 169], [2993, 333]], "atoms_Å": "V 0.000 0.000 0.000; C -1.392 1.975 -1.760; N -1.066 1.469 -0.445; H -0.743 1.510 -2.505; H -1.239 3.059 -1.834; H -2.428 1.766 -2.055; H -1.668 1.886 0.256; C 2.356 0.913 -1.610; N 1.662 -0.083 -0.829; H 3.338 1.160 -1.189; H 2.511 0.595 -2.648; H 1.774 1.837 -1.633; H 2.169 -0.959 -0.806; C -1.186 -2.683 -0.625; N -0.765 -1.673 0.320; H -0.792 -2.446 -1.616; H -2.277 -2.754 -0.718; H -0.811 -3.679 -0.360; H -1.117 -1.883 1.248"}}, {"species": "NHMe", "name": "methylaminyl radical", "formula": "CH4N", "smiles": "C[NH]", "spin": "doublet", "⟨S²⟩_in_ωB97M-V": 0.754}], "notes_on_the_results": {"doubts": ["ωB97M-V's reaction energy is 31 kJ/mol below CCSD(T)'s 341 (both electronic), so the main value is unsure."]}, "run_times": ["search over shapes, conformers and spins, with the learned potential OrbMol-v2, 3 runs (6 to 25 atoms): 15 to 342 s each on 4 vCPUs (AMD EPYC).", "PBE0-D3(BJ) relaxations and vibrations, in the DFT code, 2 runs (19 to 25 atoms): 1,414 to 1,493 s each on 8 vCPUs (AMD EPYC).", "single points in four functionals, with PBE0's charges and bond orders, in the DFT code, 3 runs (19 to 25 atoms): 251 to 455 s each on 8 vCPUs (AMD EPYC).", "PBE0-D3(BJ) relaxations and vibrations, in the DFT code (6 atoms): 23 s on 4 vCPUs (AMD EPYC).", "single points in four functionals, with PBE0's charges and bond orders, in the DFT code (6 atoms): 20 s on 4 vCPUs (AMD EPYC).", "CCSD(T) in a triple-zeta basis, and MP2 in a quadruple-zeta one, in the DFT code (25 atoms): 90 s on one H200.", "CCSD(T) in a triple-zeta basis, and MP2 in a quadruple-zeta one, in the DFT code, in which at least one calculation stopped for want of memory (19 atoms): 335 s on 16 vCPUs (AMD EPYC).", "CCSD(T) in a triple-zeta basis, and MP2 in a quadruple-zeta one, in the DFT code (19 atoms): 1,426 s on 32 vCPUs (AMD EPYC).", "CCSD(T) in a triple-zeta basis, and MP2 in a quadruple-zeta one, in the DFT code (6 atoms): 11 s on 4 vCPUs (AMD EPYC).", "PBE0-D3(BJ) single points of the two unrelaxed fragments, in the DFT code (19 atoms): 22 s on 8 vCPUs (AMD EPYC)."]}